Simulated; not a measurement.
{"material": "amorphous As₄₉Sb₁₆S₂₂Se₁₃", "family": "infrared chalcogenide glasses", "design": {"base": "As", "second": "Se", "second_percent": 13, "third": "S", "third_percent": 22, "fourth": "Sb", "fourth_percent": 16}, "nominal_atomic_percent": {"As": 49.0, "S": 22.0, "Sb": 16.0, "Se": 13.0}, "method": "One cell of this glass, which learned potentials quenched from the melt and DFT then relaxed. One cell's values scatter about the glass's. The melts were cooled under a load, which was chosen to bring six trial glasses near their measured densities. So fast a quench leaves more disorder than a real glass has, and the composition may really crystallise or unmix. VASP then calculated the cells in r²SCAN+rVV10 at one k-point, without spin. A cell counts as relaxed if no force is over 0.15 eV/Å. A learned potential proposes how the ions follow a strain or a field, and directions in which it slides are pinned. That can leave one cell's modulus a fifth too high. The moduli are Voigt's averages, an upper bound. Neighbours are counted within 0.4 Å of the sum of their covalent radii but not across four-membered rings, and their means are over the atoms. The mean bond length averages each kind of bond's median. The formation energy is from the elements' crystals and molecules, whose runs had their own cutoff and k-meshes, with no correction. The electrons' responses are plain r²SCAN's. The spectrum is of independent electrons on a finer mesh, with the empty bands raised by HSE06's shift. Tauc's line is fitted where α is 100,000 to 400,000 per cm. The index is at 1550 nm, from that spectrum alone. The index leaves out the defects' absorption, below the Tauc gap or under 0.25 eV in r²SCAN. A nearly gapless cell's index can be a fifth from the others'.", "check_against_measurements": {"summary": "Against measurements on chalcogenide films and glasses, this method's mean error, and its root-mean-square error in a change, were: density 3% low and 4% (32 cases, and 1 with no value); Young's modulus 14% low and 20% (32 cases); index 7% high and 11% (18 cases); dielectric constant κ 4% high and 24% (8 cases, and 2 with no value); Tauc gap 22% low and 29% (27 cases). Over amorphous materials of all sorts, they were 1% high and 2% for 50 bond lengths, and 1% high and 13% for 53 coordination numbers. Between like materials the Tauc gap did no better than predicting no change. There were too few cases to judge dielectric constant κ. No formation energy or thermal conductivity was compared.", "properties": {"density": {"bar": "met", "least_change_taken_as_resolved": "10%"}, "Young's modulus": {"bar": "missed, with an error in a change of 20%, against a bar of 13% and 44% for predicting no change", "least_change_taken_as_resolved": "22%"}, "refractive index": {"bar": "missed, with an error in a change of 11%, against a bar of 3.5% and 22% for predicting no change", "least_change_taken_as_resolved": "13%"}, "mean bond length": {"bar": "missed, with an error in a change of 2.7% among films, against a bar of 2% and 22% for predicting no change", "least_change_taken_as_resolved": "4%"}, "mean coordination number": {"bar": "missed, with an error in a change of 13% (15% among films), against a bar of 10% and 69% for predicting no change", "least_change_taken_as_resolved": "17%"}}, "failed": {"Tauc gap, between like materials": "an error in a change of 29%, against a bar of 9% and 24% for predicting no change"}}, "atoms_in_the_cell": {"As": 48, "S": 22, "Sb": 16, "Se": 13}, "density_g_per_cm3": 4.389, "youngs_modulus_gpa": 18.901, "mean_coordination": 2.687, "mean_bond_length_angstrom": 2.489, "formation_energy_ev_per_atom": -0.013, "refractive_index": 3.176, "tauc_gap_ev": 1.223, "bulk_modulus_gpa": 15.39, "shear_modulus_gpa": 7.296, "hse06_gap_between_levels_at_gamma_ev": 1.441, "failures": ["It gave no response to a field. Its Born charges missed their sum rule by over 0.1 e an atom, as a stalled run's can, and it is left out."], "structure_from_the_learned_potential": {"cubic_cell_side_angstrom": 14.119, "positions_angstrom": {"As": [[12.035, 4.662, 5.436], [8.03, 13.905, 8.483], [10.099, 10.009, 5.221], [2.104, 8.779, 5.942], [10.267, 6.362, 5.032], [6.417, 12.011, 8.101], [2.845, 0.879, 4.323], [8.992, 6.823, 9.365], [8.748, 12.092, 4.801], [0.973, 3.53, 2.882], [8.183, 8.694, 4.32], [4.396, 4.102, 3.662], [12.276, 13.207, 2.123], [8.725, 2.366, 12.992], [10.486, 1.288, 4.383], [9.412, 8.716, 12.08], [10.054, 2.44, 10.889], [0.685, 2.046, 4.875], [2.422, 7.928, 14.039], [12.721, 8.322, 6.439], [5.9, 7.573, 1.312], [9.436, 12.399, 2.482], [0.403, 9.409, 7.715], [7.163, 0.9, 6.403], [3.712, 0.101, 7.764], [7.3, 8.397, 6.631], [6.968, 3.869, 12.054], [5.463, 6.338, 9.91], [4.032, 2.618, 5.623], [13.453, 9.023, 4.128], [0.233, 11.344, 4.573], [3.134, 2.39, 2.329], [7.261, 5.208, 8.63], [2.23, 5.194, 4.293], [11.676, 2.696, 2.71], [6.752, 10.722, 4.162], [1.919, 3.713, 6.283], [10.239, 6.255, 2.551], [2.772, 9.04, 2.111], [10.038, 4.21, 14.051], [11.798, 9.056, 11.373], [11.122, 5.599, 9.126], [9.542, 3.878, 2.298], [5.409, 13.253, 6.178], [4.737, 12.943, 9.671], [8.989, 0.652, 2.474], [6.777, 5.992, 6.368], [10.995, 0.958, 1.083]], "S": [[6.763, 5.506, 1.615], [11.942, 13.691, 4.313], [9.273, 8.307, 7.702], [10.337, 4.689, 11.057], [1.222, 6.214, 0.838], [4.013, 8.634, 7.103], [5.867, 13.431, 1.806], [3.381, 11.141, 9.714], [13.633, 9.355, 0.682], [13.119, 2.851, 8.219], [8.566, 4.913, 5.451], [12.486, 6.131, 2.488], [6.416, 11.273, 11.992], [11.636, 10.5, 9.672], [11.401, 13.783, 8.561], [9.883, 9.386, 0.111], [11.446, 9.809, 3.415], [4.45, 6.976, 13.752], [6.172, 8.486, 9.824], [3.028, 3.792, 10.061], [6.995, 1.165, 9.946], [4.221, 10.369, 1.022]], "Sb": [[13.658, 0.307, 7.769], [7.152, 11.3, 1.548], [3.687, 1.941, 11.674], [0.002, 2.689, 10.664], [11.89, 10.654, 13.612], [0.723, 14.042, 13.437], [2.139, 5.512, 11.673], [3.478, 6.438, 8.093], [11.989, 12.796, 10.712], [8.455, 10.836, 10.637], [4.589, 9.701, 11.333], [3.562, 12.649, 1.725], [10.76, 3.465, 7.511], [13.068, 6.971, 0.229], [5.5, 2.166, 8.082], [7.973, 5.895, 13.585]], "Se": [[4.347, 7.559, 3.155], [9.588, 12.826, 11.861], [3.136, 13.106, 13.299], [13.68, 6.101, 6.483], [2.185, 7.565, 10.035], [13.722, 5.251, 11.359], [1.546, 2.425, 13.185], [13.554, 11.434, 6.833], [12.085, 1.65, 11.984], [0.402, 0.26, 1.871], [0.873, 13.995, 9.885], [5.088, 3.217, 13.427], [2.552, 10.97, 5.07]]}}, "structure_relaxed_by_dft": {"cubic_cell_side_angstrom": 14.015, "positions_angstrom": {"As": [[11.978, 4.697, 5.364], [8.02, 13.772, 8.193], [10.056, 9.983, 5.319], [2.102, 8.809, 5.935], [10.152, 6.359, 4.97], [6.403, 11.874, 7.686], [2.333, 0.71, 4.488], [8.895, 6.73, 9.343], [8.705, 12.089, 4.927], [1.006, 3.422, 2.592], [8.138, 8.724, 4.334], [4.413, 3.68, 3.58], [12.097, 13.033, 2.177], [8.683, 2.273, 12.931], [10.402, 1.302, 4.436], [9.498, 8.717, 12.014], [9.951, 2.272, 10.766], [0.348, 2.249, 4.708], [2.436, 8.019, 0.076], [12.674, 8.271, 6.463], [5.86, 7.55, 1.202], [9.339, 12.31, 2.582], [0.428, 9.434, 7.759], [7.036, 1.086, 6.294], [3.696, 13.991, 7.686], [7.212, 8.262, 6.608], [6.893, 3.709, 11.937], [5.402, 6.228, 9.863], [3.824, 2.393, 5.617], [13.428, 8.968, 4.153], [0.305, 11.313, 4.561], [3.024, 1.931, 2.385], [7.194, 5.097, 8.564], [2.345, 5.059, 4.02], [11.565, 2.681, 2.693], [6.665, 10.752, 4.302], [1.811, 3.764, 6.115], [10.108, 6.23, 2.479], [2.869, 9.015, 2.332], [10.02, 4.177, 13.891], [11.857, 9.154, 11.312], [11.016, 5.515, 9.035], [9.414, 3.851, 2.227], [5.329, 13.303, 5.892], [4.851, 12.687, 9.475], [8.873, 0.678, 2.55], [6.698, 5.847, 6.287], [10.875, 0.906, 1.101]], "S": [[6.819, 5.531, 1.538], [11.878, 13.611, 4.367], [9.198, 8.184, 7.651], [10.173, 4.53, 10.914], [1.107, 6.308, 0.783], [4.012, 8.457, 7.055], [5.966, 13.395, 1.549], [3.419, 10.943, 9.626], [13.574, 9.53, 0.724], [13.03, 2.916, 8.18], [8.535, 4.816, 5.396], [12.36, 6.191, 2.468], [6.424, 11.08, 12.038], [11.523, 10.437, 9.501], [11.368, 13.76, 8.366], [9.906, 9.514, 0.097], [11.385, 9.762, 3.488], [4.238, 6.673, 13.878], [6.151, 8.359, 9.748], [2.892, 3.777, 10.05], [7.024, 1.036, 9.782], [4.172, 10.402, 1.11]], "Sb": [[13.634, 0.44, 7.65], [7.056, 11.168, 1.657], [3.666, 1.869, 11.571], [14.005, 2.692, 10.604], [11.879, 10.86, 13.481], [0.701, 13.84, 13.272], [2.03, 5.496, 11.663], [3.382, 6.29, 8.059], [11.967, 12.736, 10.511], [8.398, 10.79, 10.546], [4.6, 9.552, 11.296], [3.614, 12.792, 1.67], [10.659, 3.441, 7.373], [12.87, 7.183, 0.264], [5.365, 2.104, 8.115], [7.919, 5.805, 13.348]], "Se": [[4.59, 7.629, 3.264], [9.582, 12.764, 11.765], [3.148, 12.993, 13.103], [13.662, 6.066, 6.465], [2.073, 7.51, 9.957], [13.502, 5.182, 11.445], [1.558, 2.323, 13.082], [13.475, 11.428, 6.819], [11.996, 1.546, 11.904], [0.368, 0.151, 1.814], [0.941, 13.919, 9.77], [5.057, 3.12, 13.369], [2.625, 11.016, 5.149]]}}, "run_times": ["melt and quench on a learned NEP in LAMMPS, and an anneal on PET-MAD-S 1.6, 6 runs (99 to 101 atoms): 826 to 1,310 s each on 4 vCPUs (AMD EPYC, Intel Xeon).", "r²SCAN+rVV10 relaxation in VASP, 6 runs (99 to 101 atoms): 473 to 944 s each on 16 vCPUs (AMD EPYC, Intel Xeon).", "r²SCAN response to a field in VASP, with no result: 4,460 s on 16 vCPUs (AMD EPYC).", "r²SCAN+rVV10 elastic constants in VASP, 6 runs (99 to 101 atoms): 581 to 1,004 s each on 16 vCPUs (AMD EPYC, Intel Xeon).", "HSE06 levels in VASP, 4 runs (99 to 101 atoms): 143 to 233 s each on 16 vCPUs (AMD EPYC, Intel Xeon).", "r²SCAN optical spectrum in VASP, 4 runs (99 to 101 atoms): 532 to 679 s each on 16 vCPUs (AMD EPYC, Intel Xeon).", "r²SCAN response to a field in VASP, 3 runs (99 to 101 atoms): 2,484 to 4,736 s each on 16 vCPUs (AMD EPYC).", "r²SCAN+rVV10 force constants in VASP, 2 runs (101 atoms): 449 to 452 s each on 16 vCPUs (Intel Xeon)."]}